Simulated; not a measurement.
{"formula": "CdSiAsP", "space_group": "I2_12_12_1", "property": "point defect", "of": {"defect": "As on P's site"}, "method": {"name": "DD-RSH-CAM supercell at one k-point, with the atoms held where r²SCAN left them after a search in PBEsol, and corrected for its size", "program": "VASP 6.6.1, with our DFT code for the band gap and the permittivities, and pydefect 0.10.1 for the correction", "known_error": "This sort of defect wasn't checked systematically, but donors' levels deeper than 0.1 eV were 0.4 eV from measured ones on average, and anion vacancies' 0.2 eV."}, "notes": ["Charges from +2 to −2 were calculated, in a supercell of 48 atoms whose images lie 10.7 Å apart. There, at one mean-value k-point, away from Γ, VASP relaxed 14 defect structures with PBEsol, and then, with r²SCAN, the best at each charge that the defect held. A relaxation stops, often at its first step in the second functional, once it is predicted to gain under 4 meV more in the first or 8 meV in the second, and that gain is counted. One that runs out of steps may have up to 50 meV left. The size correction (after Kumagai and Oba) uses a static permittivity of 12.6 to 13.2 by axis.", "An electron that might trap itself beside it wasn't sought. Only the nearest neighbours are listed, so longer bonds may be left out.", "The remaining notes are on the crystal's structure and ground state.", "The gap in r²SCAN is typically 20 to 30% too narrow, by our tests."], "values": {"host_band_gap_eV": 1.84, "stable_charges": [0], "transition_levels": []}, "structure": {"cell": {"a": 5.766, "b": 5.846, "c": 10.705}, "sites": [["Cd", "4c", 0, 0.25, 0.1173], ["Si", "4c", 0, 0.25, 0.6208], ["As", "4a", 0.2884, 0, 0.25], ["P", "4b", 0.25, 0.5485, 0]], "relaxed_in": "r²SCAN", "starting_structure": "a calculated one, made by putting other elements into a structure from the Materials Project or the Crystallography Open Database and relaxing it with the learned potential PET-OMat"}, "ground_state": {"method": "r²SCAN", "program": "our DFT code", "energy_above_hull_meV_per_atom": 6, "magnetic_order": "none"}, "notes_on_the_results": {"notes": ["VASP then ran DD-RSH-CAM on one of the defect's structures and on the perfect cell, with the atoms held. Those are the states that were stable in r²SCAN or might become so, and the hybrid hasn't tested any other charge. The valence-band top is the perfect cell's highest level, moved by r²SCAN's step from its k-point to the true top, and the gap of 1.8 eV is DD-RSH-CAM's by our DFT code. DD-RSH-CAM's share of exact exchange falls from 100% at short range to 10% at long range, which is the inverse of the crystal's electronic permittivity, and is half way between at 0.4 Å.", "The defect is neutral at every Fermi level, with no level found in the gap. No positive state was found to be stable in the gap. No negative state was found to be stable in the gap.", "Counting from the valence-band top, the study from r²SCAN's energies, in HSE06's gap of 1.8 eV, has no level in the gap.", "At a charge of 0, it has 2 Si at 2.35 Å and 2 Cd at 2.66 Å, where P had 2 Si at 2.27 Å and 2 Cd at 2.59 Å."]}, "run_times": {"this_property": ["Our DFT code, r²SCAN DFPT permittivity and Born charges with their ground state (8 atoms, 128 k-points, further k-points of its own for the field's response): 25 s on 16 vCPUs (AMD EPYC).", "Our DFT code, RPA@r²SCAN dielectric matrix at one q-point with its ground state (8 atoms, 4 k-points, 753 empty bands, 150 eV screening cutoff): 13 s on 16 vCPUs (AMD EPYC).", "Our DFT code, DD-RSH-CAM single point (8 atoms, 75 k-points): 42 s on 16 vCPUs (AMD EPYC).", "Our DFT code, DD-RSH-CAM's screened stand-in single point with band energies (8 atoms, 75 k-points, bands at 5 k-points): 74 s on 16 vCPUs (AMD EPYC).", "Our DFT code, r²SCAN single point (8 atoms, 72 k-points): 8 s on 4 vCPUs (AMD EPYC).", "Our DFT code, HSE06 single point with band energies (8 atoms, 75 k-points, bands at 5 k-points): 75 s on 16 vCPUs (AMD EPYC).", "Our DFT code, r²SCAN single point with band energies (8 atoms, 5×5×5 k-mesh, bands at 4 k-points): 13 s on 4 vCPUs (AMD EPYC).", "Our DFT code, r²SCAN DFPT Γ-point phonons, permittivity and Born charges with their ground state (8 atoms, 128 k-points, further k-points of its own for the field's response): 43 s on 16 vCPUs (AMD EPYC).", "pydefect, finite-size charge corrections, 14 runs: 1 to 3 s each on 4 vCPUs, summing to 28 s.", "Its runs, timed or not, include those on the perfect crystal, and the semilocal search for the defect's structures."]}}